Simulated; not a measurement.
{"formula": "Cs3(HSeO4)(SeO4)", "space_group": "P2_1/m", "property": "lattice thermal conductivity", "of": {"temperature_K": 300}, "method": {"name": "the phonons' Boltzmann equation with three-phonon, four-phonon and isotope scattering, and wave-like tunnelling between branches, on forces from r²SCAN", "program": "The DFT code, phono3py 4.13 and FourPhonon 1.3, with our own scripts for the force constants", "known_error": "In our tests near 300 K, some in PBEsol, crystals that were too anharmonic for this method or had imaginary modes came out at 0.3 to 4 times the measured value."}, "notes": ["An element's sites are numbered in the order in which the structure lists them.", "Wavevectors q are in the reciprocal axes of the conventional cell.", "The remaining notes are on the crystal's structure and ground state.", "The gap in r²SCAN is typically 20 to 30% too narrow, by our tests."], "caution": "Some of these results are doubtful; see the notes after them.", "structure": {"cell": {"a": 8.466, "b": 6.386, "c": 10.908, "beta": 112.08}, "sites": [["Cs", "2e", 0.0025, 0.25, 0.236], ["Cs", "2e", 0.3883, 0.25, 0.0514], ["Cs", "2e", 0.6036, 0.25, 0.4471], ["H", "2e", 0.998, 0.25, 0.7259], ["Se", "2e", 0.2356, 0.25, 0.6767], ["Se", "2e", 0.7621, 0.25, 0.8209], ["O", "2e", 0.0154, 0.25, 0.6365], ["O", "2e", 0.2568, 0.25, 0.5348], ["O", "2e", 0.725, 0.25, 0.958], ["O", "2e", 0.973, 0.25, 0.857], ["O", "4f", 0.3041, 0.037, 0.7629], ["O", "4f", 0.3158, 0.5382, 0.2672]], "relaxed_in": "r²SCAN", "starting_structure": "a measured one, of the deuterated compound, from the Crystallography Open Database"}, "values": {"conductivity_W_per_m_K": null}, "ground_state": {"method": "r²SCAN", "program": "dft", "energy_above_hull_meV_per_atom": 0, "magnetic_order": "none"}, "notes_on_the_results": {"notes": ["The conductivity isn't settled, since the calculation gives its phonons a mean width of 11.5% of their frequencies, which is too wide for the method, whose limit is 8%. That width may be the method's error, since the crystal has stiff bonds, with phonons up to 2449 cm⁻¹, and where such bonds swing, as in a molecular ion, this method can overstate four-phonon scattering. Without four-phonon scattering, whose calculated rates are unsure once they are so high, the mean width would be 3.4%. The fitted force constants give no imaginary phonon.", "The solution itself came to 0.64 W/(m K), as a mean over directions. That and the figures below may be far off, and count as no values. In our tests, crystals that were too anharmonic mostly came out at 0.4 to 0.9 times their measured conductivities, but CuI at 4 times. The force constants were fitted to the forces in 70 randomly displaced supercells, with Born charges found by perturbation theory with r²SCAN.", "By direction, the solution came to 0.60 W/(m K) along a, 0.62 along b and 0.78 along c, and its principal values are 0.49, 0.62 and 0.80. The lowest lies 14° from the normal to b and c.", "The heat capacity is 1.57 MJ/(m³ K). In displacements as large as classical thermal motion's, the cubic forces are 18% of the harmonic ones. The strongest bonds set that figure, which says little of a loosely held atom. Over all the modes, most of which carry little heat, the phonons' widths are on average 11.5% of their frequencies, and would be 3.4% without four-phonon scattering. Four-phonon collisions make 23% of the scattering of those that carry the heat.", "Half of the heat is carried by phonons below 31 cm⁻¹, and nine tenths below 336, in a spectrum that reaches 2449 and whose widest gap runs from 1440 to 2389. Half is carried by free paths of over 4.2 nm, in modes that hold 1.3% of the heat capacity. Half is carried by phonons that are faster than 1.5 km/s, and half by those that live longer than 2.8 ps. These medians follow whichever modes still carry the heat, so more scattering can raise them.", "By frequency, in steps of 50 cm⁻¹ from zero, the shares of the heat are 71, 16, 1, 1, 0, 0, 4 and 4%, with 3% above 400. By branch, counted from the lowest at each wavevector, the first 6 carry 18, 18, 13, 11, 5 and 2%, and the other 78 together 34%.", "These are the 8 modes with the largest shares of the heat on this mesh of 175 wavevectors, each with its number of equivalent wavevectors, its frequency, speed and lifetime, and their joint share: branch 4 at q = (0, 1/7, 1/5), ×4, 30 cm⁻¹, 2.8 km/s, 5.3 ps, 3.5%; branch 3 at q = (0, 0, 1/5), ×2, 21 cm⁻¹, 3.0 km/s, 7.5 ps, 2.9%; branch 1 at q = (1/5, 0, −1/5), ×2, 12 cm⁻¹, 1.8 km/s, 16 ps, 2.8%; branch 2 at q = (0, 0, 1/5), ×2, 10 cm⁻¹, 1.6 km/s, 23 ps, 2.4%; branch 4 at q = (1/5, 1/7, 0), ×4, 32 cm⁻¹, 2.7 km/s, 3.4 ps, 2.1%; branch 1 at q = (0, 1/7, 0), ×2, 12 cm⁻¹, 1.5 km/s, 16 ps, 2.0%; branch 4 at q = (1/5, 1/7, −1/5), ×4, 34 cm⁻¹, 2.7 km/s, 3.1 ps, 1.9%; branch 2 at q = (1/5, 1/7, 0), ×4, 19 cm⁻¹, 1.9 km/s, 5.9 ps, 1.9%. The modes nearest Γ also stand for the longer waves that the mesh misses, so their shares, and those of the lowest frequencies, depend on the mesh. The four-phonon rates are sampled at random, so the lifetime and share of a mode that is scattered mostly that way can be far off.", "It would be 22% higher without four-phonon scattering, the same with one isotope of each element, and the same by relaxation times, which treat every collision as resisting the flow. Tunnelling between modes gives 50% of it, or 0.32 W/(m K), which is left out of the shares of the heat above. Our own correction for the longest sound waves, which phono3py's mesh samples poorly, gives 7% of the conductivity. In grains of 100 nm, whose walls scatter every phonon, it is 0.61 W/(m K), or 95% as much. That includes 0.32 W/(m K) of tunnelling, which was calculated again with the walls' scattering added to the modes' widths. Of the heat in those grains, tunnelling aside, half is carried below 33 cm⁻¹ and nine tenths below 338, and the lowest three branches carry 46%. With tunnelling, the conductivity within such a grain is 0.58 W/(m K) along a, 0.60 along b and 0.74 along c. Tunnelling isn't calculated again for the mean values without four-phonon scattering and with one isotope of each element, but is held at 0.32 W/(m K).", "By the fitted force constants, the lowest optical mode at Γ is 25 cm⁻¹, with 60% of its kinetic energy on Cs (37% on Cs1 and 15% on Cs2), 21% on Se (10% on Se1 and 10% on Se2) and 19% on O; and the lowest mode of the waves that double the cell, at q = (0, 0, 1/2), is 20 cm⁻¹, moving the atoms mostly along a, with 62% of its kinetic energy on Cs (29% on Cs3 and 23% on Cs1), 21% on Se (11% on Se1) and 17% on O. Under 40 cm⁻¹ the fit can be off by tens of cm⁻¹, and can hide a weak instability. A mode can be low because its atoms are heavy, so these shares needn't show which atom is held most loosely.", "At 300 K its phonons are strongly damped. Heat then also shifts their frequencies, which is left out, and can change the value by a third or more. The widths and the four-phonon share may be too high, and the conductivity too low, since the crystal has stiff bonds, with phonons up to 2449 cm⁻¹, and where such bonds swing, as in a molecular ion, this method can overstate four-phonon scattering. Hydrogen's zero-point motion is large, and its effect on the force constants is left out. In our test, r²SCAN gave LiH 1.5 times its measured conductivity, and NaH 3 times a pressed pellet's.", "A separate calculation of its harmonic spectrum, by frozen waves, found no imaginary mode at its own wavevectors."]}, "run_times": {"this_property": ["Drawing of randomly displaced supercells: 4 s on 4 vCPUs (Intel Xeon).", "r²SCAN single point, 74 runs: from 9 s (84 atoms, 4 k-points) to 68 s (140 atoms, 2 k-points) on 16 vCPUs, summing to 25 min.", "r²SCAN DFPT permittivity and Born charges with their ground state (28 atoms, 18 k-points, further k-points of its own for the field's response): 14 s on 16 vCPUs (AMD EPYC).", "phono3py and FourPhonon, phonon Boltzmann transport with three-phonon scattering and randomly sampled four-phonon processes, after a fit of force constants to given forces (28 atoms, 175 three-phonon q-points): 9.2 min on 16 vCPUs (Intel Xeon).", "Together these used 9.3 vCPU-hours."]}}